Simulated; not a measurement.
{"formula": "NaLiCaBr4", "space_group": "Imma", "property": "Bader charges", "method": {"name": "r²SCAN+rVV10, with Bader's analysis of the density", "program": "our DFT code", "known_error": "In our tests on over 100 crystals, our DFT code's and VASP's mean charges of an element differed by 0.01 e in the median, and by about 0.3 e at most, in perchlorates, where our DFT code's match a calculation with all the electrons."}, "notes": ["A Bader charge is not an oxidation state: in a salt it's usually smaller, and in an alloy it also counts how the atoms share the space.", "Our own script averages the atoms' charges, and gives any maximum of the density on a bond between two like atoms of a non-metal or metalloid to those atoms.", "The remaining notes are on the crystal's structure and ground state.", "The gap of a halide in r²SCAN+rVV10 is typically 25 to 35% too narrow, by our tests."], "values": {"mean_charges_e": {"Na": 0.87, "Li": 0.91, "Ca": 1.56, "Br": -0.83}, "mean_basin_volumes_Å3": {"Na": 9.2, "Li": 4.1, "Ca": 13.6, "Br": 42.7}}, "structure": {"cell": {"a": 8.132, "b": 8.394, "c": 11.669}, "sites": [["Na", "4c", 0.25, 0.25, 0.25], ["Li", "4e", 0, 0.25, 0.6393], ["Ca", "4a", 0, 0, 0], ["Br", "8h", 0, 0.0036, 0.2451], ["Br", "8i", 0.2466, 0.25, 0.9985]], "relaxed_in": "r²SCAN+rVV10", "starting_structure": "a calculated one from the Alexandria database"}, "ground_state": {"method": "r²SCAN+rVV10", "program": "our DFT code", "energy_above_hull_meV_per_atom": 12, "magnetic_order": "none"}, "run_times": {"this_property": ["Our DFT code, r²SCAN+rVV10 single point with Bader charges (14 atoms, 5×5×5 k-mesh): 9 s on 16 vCPUs (AMD EPYC)."]}}